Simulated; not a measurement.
{"formula": "AgIO3", "space_group": "Pbca", "property": "relaxed structure and ground state", "method": {"name": "rev-vdW-DF2", "program": "VASP 6.6.1", "in_general": "The crystal is relaxed with density functional theory in VASP, a plane-wave PAW code, using rev-vdW-DF2, a nonlocal van der Waals functional, with spin. DFT starts from a learned potential's guess (PET-MAD or PET-OMat) where that lies near the starting structure, and from the starting structure too where the guess goes far. A few collinear magnetic orders are tried wherever a moment survives, and the relaxation keeps the starting symmetry unless such an order lowers it. All this is at 0 K, for perfectly ordered crystals, without zero-point energy, spin–orbit coupling or a Hubbard U. VASP gives the energies, forces and stresses, and our own optimiser moves the atoms and the cell, with the stress corrected for the finite cutoff."}, "values": {"volume_Å3_per_atom": 15.37, "density_g_per_cm3": 6.11, "formation_energy_eV_per_atom": -0.363, "band_gap_eV": 2.2, "least_direct_gap_eV": 2.22, "magnetic_order": "none"}, "structure": {"cell": {"a": 5.485, "b": 7.407, "c": 15.13}, "sites": [["Ag", "8c", 0.2345, 0.1482, 0.2095], ["I", "8c", 0.2198, 0.6011, 0.9201], ["O", "8c", 0.0138, 0.7004, 0.4164], ["O", "8c", 0.0205, 0.5748, 0.0873], ["O", "8c", 0.1819, 0.1024, 0.8032]], "relaxed_in": "rev-vdW-DF2", "starting_structure": "a calculated one from the Materials Project", "before_relaxation": {"space_group": "Pca2_1", "cell": {"a": 15.531, "b": 7.364, "c": 5.798}, "sites": [["Ag", "4a", 0.2039, 0.096, 0], ["Ag", "4a", 0.2084, 0.6339, 0.0308], ["I", "4a", 0.0837, 0.8596, 0.5249], ["I", "4a", 0.0894, 0.3648, 0.4359], ["O", "4a", 0.0824, 0.1827, 0.216], ["O", "4a", 0.0825, 0.5629, 0.2411], ["O", "4a", 0.0895, 0.0592, 0.7165], ["O", "4a", 0.0985, 0.6749, 0.7354], ["O", "4a", 0.1958, 0.867, 0.4099], ["O", "4a", 0.2065, 0.3626, 0.4809]]}}, "notes_on_the_results": {"notes": ["Relaxed AgIO₃: space group Pbca, 40 atoms in the primitive cell, 15.37 Å³ per atom, 6.11 g/cm³", "The crystal began in space group Pca2_1 with 40 atoms in the primitive cell, and ended within 0.03 Å of this higher symmetry.", "Neighbours: Ag has 5 O (4 at 2.35 to 2.38 and 1 at 2.95 Å) and 2 Ag at 3.00 Å [1 more O at 3.08 Å]. I has 3 O (1 at 1.85 and 2 at 1.86 Å) [IO₃ trigonal pyramid]. O1 has 1 I at 1.86 Å and 1 Ag at 2.37 Å (I–O–Ag 120°). O2 has 1 I at 1.86 Å and 1 Ag at 2.35 Å (I–O–Ag 128°). O3 has 1 I at 1.85 Å and 3 Ag (1 at 2.35, 1 at 2.38 and 1 at 2.95 Å).", "The strongest bonds, judged by their lengths, form layers, and the shortest contact between those is I–O at 2.76 Å.", "DFT ends in this structure both from the starting structure and from a learned potential's guess.", "Formation energy: −0.363 eV per atom, from fcc Ag (space group Fm-3m), solid I₂ (space group Cmce) and O₂ molecules.", "Magnetism: no moments survive from a start with parallel spins.", "Band gap (rev-vdW-DF2): 2.20 eV, indirect, from a point near k = (0, 0.25, 0) to Γ. At their nearest, the two edges' k-points lie 0.21 Å⁻¹ apart. The least direct gap is 2.22 eV, at Γ. Here k is in the reciprocal axes of the conventional cell."]}, "run_times": {"this_calculation": ["The learned potential PET-MAD, first guess at the structure, which DFT may not use (40 atoms): 17 s on 4 vCPUs (AMD EPYC).", "VASP, rev-vdW-DF2 single point, 2 runs (40 atoms, 8 k-points, spin-polarised, light settings): 3.2 to 4.4 min each on 32 vCPUs.", "The learned potential PET-OMat, finite-difference Hessian to precondition DFT's relaxation, 4 runs (40 atoms): 12 to 17 s each on 4 vCPUs (AMD EPYC), summing to 55 s.", "VASP, rev-vdW-DF2 relaxation, 4 runs (40 atoms): from 7.0 min (8 k-points, 3 steps) to 23 min (9 k-points, 9 steps) on 32 vCPUs, summing to 68 min.", "VASP, rev-vdW-DF2 single point with band energies (40 atoms, 18 k-points, bands at 47 k-points): 12 min on 32 vCPUs (AMD EPYC).", "Together these used 47 vCPU-hours."]}}